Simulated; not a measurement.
{"title": "A matched pair for the selective deposition of Mo: Mo(PhEt)₂, with no inhibitor, on Mo(110) and on SiO₂", "precursor": "Mo(PhEt)₂ [bis(ethylbenzene)molybdenum]", "co-reactant": "H₂ [hydrogen]", "series": ["Selective deposition: Mo(PhEt)₂ [bis(ethylbenzene)molybdenum], with no inhibitor, on two surfaces. The first is each member in turn, and the second is amorphous SiO₂ with 4.1 OH per nm²", "Selective deposition: each precursor, with no inhibitor, on two surfaces. The first is bare Mo(110), and the second is amorphous SiO₂ with 4.1 OH per nm²", "Selective deposition: Mo(PhEt)₂ [bis(ethylbenzene)molybdenum], with no inhibitor, on two surfaces. The first is bare Mo(110), and the second is each member in turn"], "method": "Plane-wave PAW DFT, on periodic slabs. Learned potentials quenched any glass and proposed the poses and paths, and r²SCAN+rVV10 refined the lowest, so it gives the structures, bond lengths and charges. The other functionals' energies are single points on those structures, with hybrids only where the slab has a gap. A lower pose or path may exist, and only a few sorts of first reaction were searched.", "known_errors": "Such calculations failed our test of whether they predict a measured selectivity. A kinetic rule, which we fixed beforehand, turned their energies into a call of growth on one surface, on the other, or with no selectivity. It was right for 22 of 50 published cases (44%), where always saying “no selectivity” is right for 25. Of the 25 selective cases it got 6 and had 3 backwards, and it called 9 of the other 25 selective. Where all the functionals agreed it was right for 19 of 38. On 24 further cases it got 11, as does that same guess. This tests the slabs, the energies and that rule together, and says nothing of any one energy's accuracy. The simpler comparisons of rates that are given here weren't tested themselves, and neither they nor the methods' agreement should be read as a forecast of whether or where a film grows. Each surface is one small, ideal patch, which is taken to stay as it is. A rate is that of the most reactive site that was found, however scarce, so a face with few such sites can seem as reactive as one with many. Steps, grain boundaries, dirt, later reactions, the precursor's decomposition in the gas and the growth of nuclei are left out, so a ratio of first steps' rates isn't a film's selectivity. This method's transition states missed our check against measurements: r²SCAN+rVV10 put 18 of 19, mostly of small molecules on silicon and metals, lower against the gas than experiments do, and was off by 0.38 eV on average (76% of their mean size, or 3.7 decades in a rate at 250 °C), and rev-vdW-DF2 by 0.30 eV (59%). A second check judged r²SCAN+rVV10's mean errors by pass marks that we fixed beforehand. Its measurements are mostly of small molecules, and its desorptions mostly of weakly bound ones, near 200 K. The 55 free-energy barriers to desorption from metals were 22% off, mostly too high, which passes, but is no better than guessing one value for all (rev-vdW-DF2 was 30% off, mostly too low, and misses). Without Au and Ag r²SCAN+rVV10's error is 32%, which would miss. The 31 on bare oxides and graphite were 18% off, which passes (rev-vdW-DF2 was 29% off, and misses). The 20 prefactors of desorption were 1.5 decades off, mostly too high, which only just passes, but is no better than guessing one value for all. The 16 free-energy barriers to a first reaction on metals were 26% off, mostly too low, which misses (rev-vdW-DF2 was 26% off, mostly too low, and misses). The 14 free-energy barriers to a layer's decomposition on metals were 51% off, mostly too high, which misses, and is no better than guessing one value for all (rev-vdW-DF2 was 50% off, and misses). The worst was four times too high, in a perfect layer that left its fragments no free site, and 3 more layers gave no value. The 10 chances that a precursor reacts at a collision were 4.2 decades off, too high in 8, which misses, and is no better than guessing one value for all (rev-vdW-DF2 was 4.0 decades off, too high in 8, and misses). About half of those references are our estimates from the dose that saturates a face, whereas the calculation is for its best site. The 12 chances that H₂ or CH₄ reacts at a collision with a metal were 1.6 decades off, too high in 12, which passes (rev-vdW-DF2 was 1.0 decades off, too high in 10, and passes). The 43 full layers' densities were 27% off, which misses. On metals the outcome was right for 42 of 43 molecules that react on heating, and 18 of 27 that leave whole, which misses. Another 5 of its slowest cases hadn't ended. No rate was checked for a precursor of Mo, Ru or Hf, on a native oxide, or for any precursor on a layer. The SiO₂ slab isn't in its lowest form. The values here count from the slab as it was prepared, unless they say otherwise.", "definitions": "Energies are electronic ones, in eV, with no zero-point term. A binding energy, a top and a reaction energy count from the surface and the molecule apart, and are negative where they lie lower. A reaction's top is its highest saddle, or what stands in for one, and its products may lie higher still. Its barrier is that top above the whole molecule's bound state, as it's given. No barrier was searched between that state and the gas or a path's start, so the desorption barrier is taken as the binding's size. A reaction's values are those of the site where its path was followed, and its product may lie lower at another. A table of the fastest reaction's rates takes each method's own fastest at each temperature. A star marks what is bound to the surface, and ·H a molecule or ligand that has taken up a hydrogen.", "rates": {"about": "Rates are by transition-state theory, from each named method's energies on r²SCAN+rVV10's structures, with a value for each temperature. The spread is the range of the methods' logarithms. rev-vdW-DF2 and optB88-vdW are close kin, so their agreement shows little. Gases are ideal, with their translation, rigid rotation, symmetry number and spin. Calculated vibrations are r²SCAN+rVV10's harmonic ones, of the whole molecule and of the surface's light atoms that it engages. A small imaginary one counts as real, and any under 50 cm⁻¹ is raised to that. Estimated vibrations come from a rule of ours, which turns a gas's rigid motions into soft vibrations and is fitted to calculated ones, so their prefactors are only typical ones. On 919 calculated states, most of them outside that fit, it misses the free energy's thermal part by 12% on average (about 13-fold in a rate at 280 °C), and by far more with bulky ligands, so it's shifted to match a like calculated state where there is one. Where H₂ meets a precursor's fragment, the estimate for a top or an added product is instead the median of the like calculated ones, which misses those by 7% on average. Every site is taken to cover 0.2 nm², to match the calculated one, to ignore its neighbours and to trap each molecule that strikes it while it's empty. Desorption follows from that by detailed balance. “At once” marks a constant over kT/h, about 10¹³ s⁻¹, where this theory fails and no spread is given. A reaction's rate is how fast an unreacted site is converted for good, if that were its only reaction. A product can fall back until its by-product leaves, or until a further step uses it up, which is assumed to take a second. Only the time that a site spends unreacted is counted, so a rate can exceed that step's. An H atom that splits off an arriving molecule on a metal is assumed not to return. The rate includes the wait for a molecule, so it can't exceed the collisions, and methods that all reach that limit may still differ on the barrier. Tunnelling, other conformers and a weakly bound molecule's free gliding are left out, so the spread isn't the whole error. These are single steps on an ideal face, and not rates of growth.", "celsius": [150, 250, 350], "pressures_Pa": {"precursor": 10, "co-reactant": 100}}, "surfaces": {"Mo(110)": {"is": "bare Mo(110)", "work_function_eV": {"r²SCAN+rVV10": 4.74}}, "SiO₂": {"is": "amorphous SiO₂ with 4.1 OH per nm²", "note": "This is one patch of 1.5 nm² of one glass, whose sites differ from each other and from other patches'. It has strained small rings, and hollows about 5 Å deep.", "slab's_band_edges_from_the_vacuum_eV": {"r²SCAN+rVV10": {"highest_filled": -8.15, "lowest_empty": -1.93}, "HSE06-D3(BJ)": {"highest_filled": -9.09, "lowest_empty": -1.75}}}}, "precursor_on_the_clean_surfaces": {"SiO₂": {"whole_molecule": {"held_by": "no bond or hydrogen bond, going by distances", "shortest_distances_Å": {"its Mo to the face's H": 2.83}, "bader_charge_of_the_bound_molecule_e": 0.12, "binding_energy_eV": {"r²SCAN+rVV10": -1.25, "rev-vdW-DF2": -1.07, "optB88-vdW": -1.46, "HSE06-D3(BJ)": -1.32, "ωB97M-V": -1.36, "spread": "0.39 eV (31%)"}, "vibrations": "calculated", "desorption": {"log10_prefactor_per_second_at_250_C": 18.4, "log10_rate_constant_per_second": {"r²SCAN+rVV10": [5.3, 7.8, 9.5], "rev-vdW-DF2": [7.4, 9.5, 10.9], "optB88-vdW": [2.8, 5.8, 7.8], "HSE06-D3(BJ)": [4.4, 7.1, 8.9], "ωB97M-V": [4.0, 6.8, 8.6], "spread": [4.6, 3.7, 3.1]}}}, "fastest_reaction_by_r²SCAN+rVV10_at_250_C": {"equation": "O–H* + Mo(PhEt)₂ → O–Mo(PhEt)(PhEt·H)*", "doubts": ["Its top is the highest structure on the lowest way through all that DFT's search calculated, and may be no true saddle.", "Some of these results are doubtful; see the notes after them."], "sort": "addition of the face's O–H to its PhEt ligand and its Mo", "lengths_at_its_top_Å": {"O–H, parting": 2.18, "H–C, forming": 1.13, "Mo–O, forming": 3.33}, "bader_charge_of_the_gas's_atoms_at_its_end_e": 0.81, "reaction_energy_eV": {"r²SCAN+rVV10": -1.13, "rev-vdW-DF2": -1.01, "optB88-vdW": -1.49, "HSE06-D3(BJ)": -1.05, "spread": "0.48 eV (42%)"}, "vibrations": "calculated", "log10_prefactor_per_second_at_250_C": 12.7, "notes_on_the_results": {"doubts": ["An approximate top stands in for its transition state, so its rate is rough. By r²SCAN+rVV10 at 250 °C its product mostly falls back, so its rate rests on the assumed further step, and would be higher if that is quicker.", "Its reaction energy is that of a lower form of the product, to which no way was calculated."]}}, "other_reactions": [{"equation": "Mo(PhEt)₂ → Mo(PhEt)* + PhEt", "doubts": ["Some of these results are doubtful; see the notes after them."], "r²SCAN+rVV10": {"reaction_energy_with_the_by_product_in_the_gas_eV": 1.58}, "notes_on_the_results": {"doubts": ["Its top is a constrained structure, and no saddle."]}}]}}, "co_reactant_on_the_clean_surface": {"Mo(110)": {"cell": "1.12 nm², 64 atoms before the gas, 3×3 k-points and 510 eV", "whole_molecule": {"held_by": "2 bonds between its H and the face's Mo", "shortest_distances_Å": {"its H to the face's Mo": 1.88}, "its_most_stretched_bond": "H–H, by 17%", "bader_charge_of_the_bound_molecule_e": -0.17, "binding_energy_eV": {"r²SCAN+rVV10": -0.5, "rev-vdW-DF2": -0.4, "optB88-vdW": -0.35, "spread": "0.15 eV (30%)"}, "vibrations": "calculated", "desorption": {"log10_prefactor_per_second_at_250_C": 14.5, "log10_rate_constant_per_second": {"r²SCAN+rVV10": [9.2, 10.2, 10.9], "rev-vdW-DF2": [10.3, 11.1, 11.7], "optB88-vdW": [10.9, 11.6, 12.1], "spread": [1.7, 1.4, 1.2]}}}, "fastest_reaction_by_r²SCAN+rVV10_at_250_C": {"equation": "H₂ → H* + H*", "sort": "scission of its H–H bond", "lengths_at_its_top_Å": {"H–H, parting": 1.06}, "bader_charge_of_the_gas's_atoms_at_its_end_e": -0.98, "barrier_eV": {"r²SCAN+rVV10": 0.05, "rev-vdW-DF2": 0.07, "optB88-vdW": 0.08, "spread": "0.03 eV"}, "top_eV": {"r²SCAN+rVV10": -0.45, "rev-vdW-DF2": -0.34, "optB88-vdW": -0.27, "spread": "0.18 eV (40%)"}, "reaction_energy_eV": {"r²SCAN+rVV10": -1.62, "rev-vdW-DF2": -1.41, "optB88-vdW": -1.33, "spread": "0.29 eV (18%)"}, "vibrations": "calculated"}, "log10_rate_of_the_fastest_reaction_per_site_per_second": {"r²SCAN+rVV10": [6.3, 6.2, 6.2], "rev-vdW-DF2": [6.3, 6.2, 6.1], "optB88-vdW": [6.2, 6.2, 6.1], "spread": [0.1, 0.0, 0.1]}}}, "comparison": {"about": "These are calculated steps on ideal slabs, and no forecast of whether or where a film grows, even where the methods agree. A rule that we built on such steps called 22 of 50 published cases of selective deposition rightly (44%), where always saying “no selectivity” gets 25. What follows comes from the same states as the rates above. The precursor's uptake is how often an empty site gains it for at least a second. Where the bound molecule stays that long, every collision is assumed to count, less any that a calculated saddle before that state turns back. Otherwise it's the collisions times the chance of its likeliest reaction that leaves its central atom there. It has a range where a product can fall back or carry that atom off, or where the whole molecule, if it ignored its neighbours, would fill most sites but leaves within a second, as the further step that uses that state up takes a second or no time. Where r²SCAN+rVV10 has a by-product leave within that second, its calculated exit is the further step, and gives no range.", "log10_of_the_precursor's_uptake_on_Mo(110)_over_that_on_SiO₂": {"r²SCAN+rVV10": ["5.9 to 7.4", "5.9 to 9.7", "5.9 to 11.3"], "rev-vdW-DF2": ["6.5 to 8.9", "6.4 to 10.9", "6.3 to 12.3"], "optB88-vdW": ["0.0 to 3.2", "2.0 to 6.3", "2.6 to 8.4"], "spread": [6.5, 4.6, 3.9]}, "at_250_C": "By r²SCAN+rVV10, on Mo(110) the precursor binds by 4.0 eV and stays, and is assumed to be taken up at every collision, which is an upper limit, as any barrier on its way in is left out. On Mo(110) its bound state already has a bond far longer than in the gas, and so is partly reacted. On SiO₂ the precursor is taken up by reacting (O–H* + Mo(PhEt)₂ → O–Mo(PhEt)(PhEt·H)*), at very roughly 10^-6 s⁻¹, or at very roughly 10^-2 s⁻¹ if that product, which can fall back, is used up at once. On SiO₂ the top is approximate, so the rate is rough. On SiO₂ that reaction may have an easier way than the one that is given, so the rate may be too low. Its calculated uptake is at least tenfold faster on Mo(110) by all 3 methods."}, "run_times": {"about": "Measured hours of all the calculations that this pair draws on, most of which other records share. A card is a GPU.", "programs": ["dft", "dft", "PET-MAD-S 1.6.0", "dft-python", "simple-dftd3 1.7"], "r²SCAN+rVV10": {"core_hours": 1289.9, "card_hours": 1.13}, "rev-vdW-DF2": {"core_hours": 52.71}, "optB88-vdW": {"core_hours": 56.49}, "HSE06-D3(BJ)": {"core_hours": 58.28, "card_hours": 0.09}, "ωB97M-V": {"core_hours": 278.64, "card_hours": 0.13}, "searches, and other runs": {"core_hours": 295.5, "card_hours": 0.22}}}